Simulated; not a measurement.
{"formula": "Zr3InN", "space_group": "Cmcm", "property": "Bader charges", "method": {"name": "r²SCAN, with Bader's analysis of the density", "program": "our DFT code", "known_error": "In our tests on over 100 crystals, our DFT code's and VASP's mean charges of an element differed by 0.01 e in the median, and by about 0.3 e at most, in perchlorates, where our DFT code's match a calculation with all the electrons."}, "notes": ["Sites are numbered by element in the order of the structure's list, and are given only where an element's atoms differ by 0.05 e or more.", "A Bader charge is not an oxidation state: in a salt it's usually smaller, and in an alloy it also counts how the atoms share the space.", "Our own script averages the atoms' charges, and gives any maximum of the density on a bond between two like atoms of a non-metal or metalloid to those atoms.", "Electrons between the atoms, as in an electride, count as an atom's unless the density has a maximum there."], "caution": "The crystal's structure or ground state is in some doubt; see the notes after the results.", "structure": {"cell": {"a": 3.383, "b": 11.928, "c": 9.188}, "sites": [["Zr", "4c", 0, 0.0367, 0.25], ["Zr", "8f", 0, 0.379, 0.0372], ["In", "4c", 0, 0.7475, 0.25], ["N", "4a", 0, 0, 0]], "relaxed_in": "r²SCAN", "starting_structure": "a calculated one, made by putting other elements into a structure from the Materials Project or the Crystallography Open Database and relaxing it with the learned potential PET-OMat"}, "values": {"mean_charges_e": {"Zr": 1.2, "In": -1.6, "N": -1.99}, "charges_of_unlike_sites_e": {"Zr1": 1.05, "Zr2": 1.27}, "mean_basin_volumes_Å3": {"Zr": 16.8, "In": 29.4, "N": 12.7}}, "ground_state": {"method": "r²SCAN", "program": "our DFT code", "energy_above_hull_meV_per_atom": 0, "magnetic_order": "none"}, "notes_on_the_results": {"notes": ["The remaining notes are on the crystal's structure and ground state.", "Learned potentials relaxed some other structures of this formula and put them higher, and DFT didn't calculate them, so one may still be lower."]}, "run_times": {"this_property": ["Our DFT code, r²SCAN single point with Bader charges (10 atoms, 576 k-points): 27 s on 4 vCPUs (AMD EPYC)."]}}